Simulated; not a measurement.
{"formula": "C16H12Ag2N8", "space_group": "P-1", "property": "electronic permittivity and Born charges", "method": {"name": "HSE06 perturbation theory, with the ions held, on the structure from r²SCAN+rVV10", "program": "dft", "known_error": "In our tests of HSE06 on 19 crystals without moments, the electronic permittivity was typically 2% from the measured one, and at worst 35% too low, but no tested crystal was molecular or hydrogen-bonded."}, "notes": ["The indices and the reflectance, at normal incidence, hold well below the gap and above the vibrations, and the polarisability is by Clausius and Mossotti's relation. A single permittivity is a mean over directions, and the single index and the reflectance follow from the mean electronic permittivity. The principal indices are listed lowest first, and the birefringence is their spread.", "Tensors have x along a and y in the plane of a and b, and a Born tensor is that of the atom at its site's listed position, with a row for each direction of the field. An element's sites are numbered in the structure's order.", "The structure's stability wasn't tested in HSE06.", "The remaining notes are on the crystal's structure and ground state.", "The gap in r²SCAN+rVV10 is typically 20 to 30% too narrow, by our tests."], "values": {"electronic_permittivity": 2.89, "refractive_index": 1.7, "principal_refractive_indices": [1.501, 1.779, 1.801], "birefringence": 0.3, "reflectance_below_the_gap": 0.067, "electronic_polarisability_Å3_per_formula_unit": 38.9, "electronic_permittivity_tensor": [[2.74, 0.01, -0.47], [0.01, 3.22, -0.04], [-0.47, -0.04, 2.7]], "born_charges_e": [{"site": "Ag", "mean": 1.09, "tensor": [[1.26, -0.19, -0.12], [0.04, 1.12, 0.01], [-0.27, 0.17, 0.89]]}, {"site": "C1", "mean": -0.09, "tensor": [[0.01, 0.13, 0.1], [0.05, -0.26, -0.06], [-0.04, 0.04, 0]]}, {"site": "C2", "mean": 0.77, "tensor": [[0.21, -0.29, 0.1], [-0.42, 1.8, 0.89], [0.07, 0.62, 0.31]]}, {"site": "C3", "mean": 0.83, "tensor": [[0.71, 0.85, -0.23], [0.72, 1.45, -0.84], [-0.11, -0.6, 0.31]]}, {"site": "C4", "mean": -0.88, "tensor": [[-0.63, -0.2, 0.46], [-0.02, -1.26, -0.14], [0.29, -0.01, -0.76]]}, {"site": "C5", "mean": 0.18, "tensor": [[0.21, -0.13, -0.09], [-0.9, 0.42, 0.69], [0.38, -0.06, -0.1]]}, {"site": "C6", "mean": -0.1, "tensor": [[0.06, 0, 0.05], [0, -0.23, 0.18], [-0.05, 0.14, -0.13]]}, {"site": "C7", "mean": 0.16, "tensor": [[0, 0.12, 0.1], [0.97, 0.06, -0.59], [-0.31, 0.02, 0.43]]}, {"site": "C8", "mean": 0.7, "tensor": [[0.84, -0.11, -1.0], [-0.16, -0.16, 0.16], [-0.78, 0.07, 1.41]]}, {"site": "N1", "mean": -0.86, "tensor": [[-0.55, 0.07, -0.02], [0.15, -1.46, -0.45], [0.06, -0.34, -0.56]]}, {"site": "N2", "mean": -0.88, "tensor": [[-0.87, -0.35, 0.18], [-0.42, -1.16, 0.49], [0.14, 0.2, -0.61]]}, {"site": "N3", "mean": -0.32, "tensor": [[-0.44, 0.01, 0.14], [-0.03, -0.11, -0.18], [0.09, -0.14, -0.42]]}, {"site": "N4", "mean": -0.89, "tensor": [[-1.06, 0.11, 0.4], [0.05, -0.53, -0.1], [0.38, 0, -1.09]]}, {"site": "H1", "mean": 0.08, "tensor": [[0.03, -0.04, -0.01], [0.04, 0.09, 0.02], [0.01, 0.01, 0.14]]}, {"site": "H2", "mean": 0.03, "tensor": [[0.06, 0.02, -0.07], [-0.01, -0.03, -0.09], [-0.06, -0.1, 0.08]]}, {"site": "H3", "mean": 0.06, "tensor": [[-0.01, 0.03, 0], [-0.01, 0.1, -0.01], [0.06, 0.02, 0.1]]}, {"site": "H4", "mean": 0.02, "tensor": [[0.06, 0.02, 0], [0.04, 0.07, 0.08], [0.05, 0.01, -0.07]]}, {"site": "H5", "mean": 0.05, "tensor": [[0.05, -0.03, -0.02], [-0.04, 0.09, 0.05], [-0.01, 0.02, 0.02]]}, {"site": "H6", "mean": 0.03, "tensor": [[0.05, -0.02, 0.01], [-0.05, -0.02, -0.09], [0.1, -0.08, 0.05]]}]}, "structure": {"cell": {"a": 7.077, "b": 8.074, "c": 8.192, "alpha": 88.59, "beta": 71.57, "gamma": 72.58}, "sites": [["Ag", "2i", 0.0347, 0.3822, 0.2099], ["C", "2i", 0.1969, 0.8168, 0.4811], ["C", "2i", 0.2298, 0.9724, 0.0146], ["C", "2i", 0.2762, 0.6655, 0.0066], ["C", "2i", 0.3437, 0.805, 0.9361], ["C", "2i", 0.3556, 0.6498, 0.4893], ["C", "2i", 0.3613, 0.2597, 0.7294], ["C", "2i", 0.434, 0.3876, 0.6122], ["C", "2i", 0.4814, 0.2183, 0.2117], ["N", "2i", 0.1338, 0.1115, 0.0794], ["N", "2i", 0.2147, 0.5534, 0.0705], ["N", "2i", 0.2934, 0.5376, 0.6007], ["N", "2i", 0.335, 0.2348, 0.3336], ["H", "2i", 0.0402, 0.803, 0.5249], ["H", "2i", 0.1986, 0.92, 0.5646], ["H", "2i", 0.1909, 0.2992, 0.7783], ["H", "2i", 0.2287, 0.8607, 0.351], ["H", "2i", 0.4183, 0.2487, 0.8399], ["H", "2i", 0.4193, 0.1307, 0.661]], "relaxed_in": "r²SCAN+rVV10", "starting_structure": "a measured one from the Crystallography Open Database"}, "ground_state": {"method": "r²SCAN+rVV10", "program": "dft", "energy_above_hull_meV_per_atom": 315, "magnetic_order": "none"}, "notes_on_the_results": {"notes": ["Light that passes straight through the layers has indices of 1.773 and 1.781, which differ by 0.008.", "The remaining notes are on the crystal's structure and ground state.", "Its volume ends 8% smaller and its cell's c ends 6% shorter than in the measured structure from which it began. The calculation leaves out thermal and zero-point expansion."]}, "run_times": {"this_property": ["HSE06 single point (38 atoms, 12 k-points): 18 s on 16 vCPUs (Intel Xeon).", "HSE06 DFPT permittivity and Born charges with their ground state (38 atoms, 12 k-points, further k-points of its own for the field's response): 79 s on 32 vCPUs (Intel Xeon).", "Together these used 47 vCPU-minutes."]}}